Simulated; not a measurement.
{"property": "binding energies and charge levels of a defect pair", "host": "θ-Al₂O₃", "formula": "Al2O3", "space_group": "C2/m", "defect": "Ga on a site of Al next to an interstitial H", "symbol": "Ga_Al–H_i", "method": "The defects' values and the gaps are calculated by DFT, and not measured. The main ones are the hybrid HSE06's, with PBE0's and r²SCAN's beside them where those were obtained. The program is the DFT code, a plane-wave PAW code, at 420 eV, with one mean-value k-point in each supercell. In every functional the cell is held at r²SCAN's lattice, and the host's sites and the distances between them are r²SCAN's. At each charge r²SCAN relaxed many starts in the small cell (sites, bonds made or broken, spins and random moves), and the best of those in the main cell. HSE06 then relaxed the best few at the charges that might be stable, with further starts where a carrier might settle on one atom. PBE0, whose gap is wider, relaxed HSE06's lowest states again. Charged cells have Kumagai and Oba's correction (Phys. Rev. B 89, 195205), by our own code, with the static permittivity. Band edges are the perfect crystal's in the same functional, a hybrid's from a coarse mesh plus r²SCAN's change to a fine one, and they aren't shifted to the measured gap. As a check of the size, r²SCAN's lowest structures were relaxed again in the large cell. There is no spin–orbit coupling, dispersion term or vibrational energy. Each run's spin is collinear and fixed. Open shells with no net spin were tried only on dangling bonds in a covalent crystal, or where some moments had turned over by themselves. Holes on separate anions were mostly tried only with parallel spins, so their net spin is undecided.", "known_error": "Against 60 measured levels of pairs, most of them in Si and none a deep one in an oxide, this method's HSE06 missed by 0.09 eV on average and by at most 0.42, so close levels or spins may be in the wrong order, and 14 of the 60 came out metastable or at or beyond a band's edge. Against 18 measured binding energies HSE06 missed by 0.21 eV on average and by at most 0.74, nearly always binding too strongly. Other functionals' values weren't checked against measurements. Levels in wide-gap oxides and nitrides are probably less sure, since they move with the share of exact exchange. The large cell moved about 95% of r²SCAN's levels and bindings by 0.09 eV or less, though it tends to move a layered host's further. Searching 61 defects again, with three times the random moves, found a lower state in HSE06 for 5 of them, by 0.2 to 0.5 eV, and at 7 of 183 stable charges.", "definitions": "The two parts are nearest neighbours of their kinds of site, and an interstitial lies beside its partner or on an atom beside it. A binding energy is the separate parts' energy less the pair's, so it's positive where they attract. At a fixed charge the parts share it in the cheapest way that their counted states allow, which may leave a hole (h⁺) or an electron (e⁻) to the crystal. At a given Fermi level each has its own stable charge, and electrons come and go at that level. A neutral defect is the lowest of its neutral state and its charged ones with their carriers given to the crystal, at the band's edge or self-trapped. Each charge has the lowest sites, shape and spin that were found for it, so a level may join states on unlike sites. Levels are thermodynamic. Stable charges, structures and unlabelled values are HSE06's. A level at or just beyond an edge is of a localised state, and may lie inside the real gap, above all where HSE06's is too narrow. Another functional's values are for the same charges, from its own valence band, and may lie outside its own gap. They're left out where no such state was obtained in it, or its lowest isn't counted. A state isn't counted if a carrier has over 30% of its weight spread on the far half of the atoms, so shallow, hydrogen-like levels are missing, and such a donor or acceptor shows as charged across the gap. Nor is one in which the host breaks down at an extreme charge, by joining its anions with more holes than the parts bring or by further atoms leaving their sites, though most that have a milder charge's shape do count, as do most pairs with v_O at +2. Such states weren't searched in full. A state's energy is its cell's less the perfect cell's, with its electrons exchanged at the valence band's top and no reservoir for its atoms. Its nearest atoms are in Å from its middle. An atom's moment is the spin in its share of the cell, which can be a neighbour's dangling bond's. A small v is a vacancy.", "notes_with_values_in_HSE06_unless_they_name_another_method": [], "band_gap_eV": {"HSE06": 6.57, "PBE0": 7.32, "r2SCAN": 5.55}, "binding_energies": {"at_fixed_charge": [{"reaction": "Ga_Al(0) + H_i(+1) → Ga_Al–H_i(+1)", "binding_eV": {"HSE06": 0.05, "PBE0": 0.04, "r2SCAN": 0.04, "r2SCAN_in_the_large_cell": 0.05}}, {"reaction": "Ga_Al(0) + H_i(-1) → Ga_Al–H_i(-1)", "binding_eV": {"HSE06": 0.07, "PBE0": 0.07, "r2SCAN": 0.07, "r2SCAN_in_the_large_cell": 0.06}}], "by_fermi_level_in_HSE06": [{"fermi_level": "the valence band's top", "reaction": "Ga_Al(0) + H_i(+1) → Ga_Al–H_i(+1)", "binding_eV": {"HSE06": 0.05}}, {"fermi_level": "mid-gap", "reaction": "Ga_Al(0) + H_i(+1) → Ga_Al–H_i(+1)", "binding_eV": {"HSE06": 0.05}}, {"fermi_level": "the conduction band's bottom", "reaction": "Ga_Al(0) + H_i(-1) → Ga_Al–H_i(-1)", "binding_eV": {"HSE06": 0.07}}], "between_neutral_defects_in_HSE06": {"binding_eV": {"HSE06": 0.01}, "with_their_carriers_in_the_crystal": []}}, "stable_charges_in_HSE06": [1, -1], "charge_transition_levels": [{"transition": "(+1/-1)", "above_valence_band_eV": {"HSE06": 4.33, "PBE0": 4.72, "r2SCAN": 3.45, "r2SCAN_in_the_large_cell": 3.45}, "below_conduction_band_in_HSE06_eV": 2.24}], "levels_of_metastable_charges_between": [{"transition": "(+1/0)", "above_valence_band_eV": {"HSE06": 5.45, "r2SCAN": 4.44}, "below_conduction_band_in_HSE06_eV": 1.12}, {"transition": "(0/-1)", "above_valence_band_eV": {"HSE06": 3.21, "r2SCAN": 2.46}, "below_conduction_band_in_HSE06_eV": 3.36}], "parts_alone": {"Ga_Al": {"stable_charges_in_HSE06": [0], "charge_transition_levels": [], "levels_at_or_just_beyond_an_edge_in_HSE06": [{"transition": "(0/-1)", "above_valence_band_eV": {"HSE06": 6.81, "PBE0": 7.21, "r2SCAN": 5.92, "r2SCAN_in_the_large_cell": 5.9}, "below_conduction_band_in_HSE06_eV": -0.24, "below_conduction_band_in_PBE0_eV": 0.11}]}, "H_i": {"stable_charges_in_HSE06": [1, -1], "charge_transition_levels": [{"transition": "(+1/-1)", "above_valence_band_eV": {"HSE06": 4.34, "PBE0": 4.74, "r2SCAN": 3.46, "r2SCAN_in_the_large_cell": 3.46}, "below_conduction_band_in_HSE06_eV": 2.23}], "levels_of_metastable_charges_between": [{"transition": "(+1/0)", "above_valence_band_eV": {"HSE06": 5.41, "r2SCAN": 4.41}, "below_conduction_band_in_HSE06_eV": 1.15}, {"transition": "(0/-1)", "above_valence_band_eV": {"HSE06": 3.27, "r2SCAN": 2.51}, "below_conduction_band_in_HSE06_eV": 3.3}]}}, "states": [{"method": "HSE06", "charge": 1, "stable_for_fermi_levels_eV": [0.0, 4.33], "net_spin_μB": 0, "structure": "One Ga lies on a 4-fold site of Al, with 4 O at 1.78 to 1.92 Å and 1 H at 2.32 Å. One H lies between the sites, with 1 O at 1.06 Å. Those two atoms are 2.32 Å apart.", "energy_eV": {"HSE06": -3261.133}, "of_which_Kumagai_Oba_correction_eV": 0.253, "nearest_atoms": ["Ga -0.39 0.78 -0.76", "H 0.39 -0.78 0.76", "O 0.59 -0.80 -0.28", "O 0.15 -0.75 2.11", "O -0.73 0.69 -2.51", "O 0.66 2.21 -0.42", "O -1.63 0.69 0.59", "Al -0.38 -2.29 -0.75", "Al 2.60 -0.76 -0.11", "Al 1.08 -2.24 2.53", "Al 1.07 0.73 2.53", "O -1.60 -2.20 0.54", "O 2.34 -2.19 1.25", "O 2.33 0.68 1.25", "Al -1.82 -0.75 1.93"], "next_state_found": {"method": "HSE06", "higher_by_eV": {"HSE06": 0.03}, "net_spin_μB": 0, "structure": "One Ga lies on a 4-fold site of Al, with 4 O at 1.78 to 1.94 Å and 1 H at 2.26 Å. One H lies between the sites, with 1 O at 0.97 Å. Those two atoms are 2.26 Å apart."}}, {"method": "HSE06", "charge": 0, "stable_for_fermi_levels_eV": null, "net_spin_μB": 1, "structure": "One H lies between the sites, with 1 O at 1.49 Å. One Ga lies on a 4-fold site of Al, with 4 O at 1.83 to 1.89 Å and 1 H at 1.97 Å. Those two atoms are 1.97 Å apart. Its largest moments, in μB, are 0.51 on H and 0.19 on O.", "energy_eV": {"HSE06": -3255.682}, "of_which_Kumagai_Oba_correction_eV": 0}, {"method": "HSE06", "charge": -1, "stable_for_fermi_levels_eV": [4.33, 6.57], "net_spin_μB": 0, "structure": "One H lies between the sites, with 2 Al at 1.61 to 1.62 Å. One Ga lies on a 4-fold site of Al, with 4 O at 1.82 to 1.87 Å. Those two atoms are 4.43 Å apart.", "energy_eV": {"HSE06": -3252.472}, "of_which_Kumagai_Oba_correction_eV": 0.137, "nearest_atoms": ["H -0.51 2.15 -0.15", "Ga 0.51 -2.15 0.15", "Al 0.43 0.87 0.13", "Al 0.43 3.44 0.13", "O 1.44 -0.62 0.44", "O 0.07 -2.23 -1.62", "O 1.46 -3.70 0.45", "O -0.83 -2.23 1.45", "O -2.54 2.14 -0.34", "O 0.16 3.65 -1.63", "O 1.62 2.15 0.49", "O 0.16 0.63 -1.63", "O -0.83 3.64 1.47", "O -0.83 0.63 1.47"], "next_state_found": {"method": "HSE06", "higher_by_eV": {"HSE06": 0.05}, "net_spin_μB": 0, "structure": "One H lies between the sites, with 1 Ga at 1.61 Å and 1 Al at 1.65 Å. One Ga lies on a 4-fold site of Al, with 1 H at 1.61 Å and 4 O at 1.86 to 1.93 Å. Those two atoms are 1.61 Å apart."}}, {"method": "HSE06", "charge": -2, "stable_for_fermi_levels_eV": null, "net_spin_μB": 1, "structure": "One Ga lies on a 4-fold site of Al, with 4 O at 1.86 to 1.99 Å. One H lies between the sites, with 2 Al at 1.64 Å. Those two atoms are 2.73 Å apart. Its largest moments, in μB, are 0.37 on Ga, 0.11 on O and 0.10 on O.", "energy_eV": {"HSE06": -3245.395}, "of_which_Kumagai_Oba_correction_eV": 0.673}, {"method": "HSE06", "charge": -3, "stable_for_fermi_levels_eV": null, "net_spin_μB": 0, "structure": "One Ga lies 0.41 Å from a 4-fold site of Al, with 4 O at 1.98 to 2.13 Å, 1 Al at 2.47 Å and 1 H at 2.51 Å. One H lies between the sites, with 2 Al at 1.67 to 1.68 Å. Those two atoms are 2.51 Å apart. Of the host's other atoms, these have drawn together: O–Al from 3.14 to 2.06 Å.", "energy_eV": {"HSE06": -3238.496}, "of_which_Kumagai_Oba_correction_eV": 1.547}], "search": {"charges_tried": [-3, -2, -1, 0, 1], "r2SCAN_relaxations_in_the_small_cell": 316, "r2SCAN_relaxations_in_the_main_cell": 39, "HSE06_relaxations": 15}, "host_crystal": {"lattice": "relaxed in r²SCAN", "primitive_cell_Å": ["0.0000 2.9092 0.0000", "-1.3529 0.0000 5.4543", "5.9033 -1.4546 -0.0127"], "atoms_Å": ["Al 0.6674 0.0000 1.6106", "Al 3.8830 1.4546 3.8310", "Al 3.7904 0.0000 0.9883", "Al 0.7599 1.4546 4.4533", "O 1.0732 0.0000 3.3170", "O 3.4771 1.4546 2.1246", "O 1.9574 0.0000 0.3608", "O 2.5929 1.4546 5.0808", "O 4.8216 0.0000 4.1177", "O -0.2713 1.4546 1.3239"], "static_permittivity_in_r2SCAN_xx_yy_zz": [8.1, 8.5, 8.4], "supercells": {"small": {"atoms": 100, "nearest_image_Å": 10.2}, "main": {"atoms": 190, "nearest_image_Å": 12.9, "matrix": [[4, -1, 0], [1, -1, -2], [3, 2, 1]], "k_point": [0.188, 0.353, 0.25]}, "large": {"atoms": 380, "nearest_image_Å": 16.2}}}, "run_times": ["search of many r²SCAN relaxations, four at a time, in the small cell, 8 runs (100 to 101 atoms): 854 to 1,450 s each on 16 vCPUs (AMD EPYC).", "r²SCAN relaxation, in the main cell, 40 runs: 33 to 275 s each on 8 vCPUs (AMD EPYC).", "HSE06 band edges, in the primitive cell (10 atoms): 11 s on 32 vCPUs (AMD EPYC).", "r²SCAN band edges, in the primitive cell, 2 runs (10 atoms): 6 to 38 s each on 32 vCPUs (AMD EPYC).", "HSE06 relaxation, in the main cell, 16 runs: 5 to 11 s each on one H100.", "r²SCAN relaxation, in the large cell, 3 runs: 4 to 6 s each on one H100.", "PBE0 relaxation, in the main cell, 3 runs: 5 to 6 s each on one H100.", "PBE0 band edges, in the primitive cell (10 atoms): 12 s on 32 vCPUs (AMD EPYC)."]}